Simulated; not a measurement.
{"formula": "Rb3CePu2Te6", "space_group": "C2/m", "property": "refractive index and optical absorption", "method": {"name": "r²SCAN+rVV10 by independent particles, moved to HSE06's gap, without excitons, local fields, phonons or spin–orbit coupling", "program": "dft", "known_error": "We have no test on magnets, and in our tests on 54 other crystals with direct gaps over 1.2 eV, it missed the refractive index measured below the gap by 3% on average."}, "notes": ["Spin–orbit coupling, which is left out, splits a partly filled f shell, and may change the gap and this spectrum markedly.", "The onsets share the error of HSE06's gap. We have no test on such magnets, and in our tests on four magnetic dioxides of actinides HSE06 missed the measured gap by 0.3 eV on average.", "The remaining notes are on the crystal's structure and ground state.", "r²SCAN leaves the 4f electron of trivalent Ce at the Fermi level, which can make an insulator a metal. A partly filled 4f shell has several states in r²SCAN, and a calculation can end in one that is up to 0.1 eV per atom above the lowest.", "A partly filled 5f shell has several states in r²SCAN, and a calculation can end in one that is up to 0.1 eV per atom above the lowest, with another gap and another ranking of the magnetic orders.", "Spin–orbit coupling, which is left out, splits the 5f bands of plutonium, and may change the band gap markedly.", "Beside the open 4f shell of trivalent Ce, Eu or Yb, the gap in r²SCAN+rVV10 usually opens at the 4f levels, and was 4 to 8 times too narrow in our tests on five oxides.", "r²SCAN+rVV10 can choose the wrong magnetic order, or give one to a crystal that really has none."], "caution": "Some of these results are doubtful; see the notes after them.", "structure": {"cell": {"a": 8.032, "b": 13.89, "c": 8.794, "beta": 107.66}, "sites": [["Rb", "2a", 0, 0, 0], ["Rb", "4g", 0, 0.3345, 0], ["Ce", "2d", 0, 0.5, 0.5], ["Pu", "4h", 0, 0.1668, 0.5], ["Te", "4i", 0.2313, 0, 0.7049], ["Te", "8j", 0.2371, 0.3314, 0.7054]], "relaxed_in": "r²SCAN+rVV10", "starting_structure": "a calculated one from the Alexandria database"}, "values": {"refractive_index_at_long_wavelengths": 2.27, "electronic_permittivity": 5.17, "refractive_index_at_589_nm": 2.42, "refractive_index_at_589_nm_by_polarisation": {"perpendicular to the ab plane": 2.25, "at 30° from a": 2.49, "at 30° from b": 2.51}, "birefringence_at_long_wavelengths": 0.178, "birefringence_at_589_nm": 0.26, "abbe_number": null, "onset_of_direct_absorption_at_1_per_μm_eV": 2.79, "onset_above_band_gap_eV": 0.6, "onset_of_direct_absorption_at_10_per_μm_eV": 3.29, "direct_absorption_at_589_nm_per_μm": 0, "efficiency_of_an_ideal_solar_cell_0.5_μm_thick_by_direct_absorption_percent": 7.9}, "ground_state": {"method": "r²SCAN+rVV10", "program": "dft", "energy_above_hull_meV_per_atom": 0, "magnetic_order": "antiferromagnetic"}, "notes_on_the_results": {"notes": ["Every transition is moved up by 1.75 eV, which makes the least direct gap 2.21 eV, as in HSE06. That is also its band gap, to within 0.02 eV.", "The transition across r²SCAN+rVV10's least direct gap is forbidden or nearly so: its Kane energy 2|p|²/m is under 0.01 eV. The first transition at that point whose mean Kane energy is 1 eV or more lies 2.35 eV higher.", "Direct absorption that is under 1 per μm, but can still matter in a thick piece, begins at the least direct gap of 2.21 eV.", "Some polarisation reaches 1 per μm at 2.28 eV, but from 2.33 to 2.65 eV none does, and only at 3.35 eV do they all. The first polarisation lies at 31° from b and the last nearly perpendicular to the ab plane, 84° apart. In between, the strongest absorption falls back to 0.00 per μm, at 2.55 eV.", "Up to 9 eV, the mean ε₂, smoothed by 0.1 eV, has peaks of 5.8 at 5.8 eV and 7.6 at 7.4 eV.", "The mean index rises by 0.1326 from 656 to 486 nm, for an Abbe number of 10.7, which doesn't count, since the crystal absorbs at or near those wavelengths.", "Sunlight (AM1.5G) offers 10.8 mA/cm² above the band gap of 2.19 eV, of which a film 500 nm thick on a mirror, with no reflection at its front, absorbs 4.6. With only the radiative loss of a perfect absorber with that gap, a film's efficiency would be 7.9%. That is as uncertain as the absorption near the edge.", "The shift exceeds the gap that it corrects, so the strength of the absorption near the edge is uncertain. Where that absorption is strong, the index is uncertain too, even at long wavelengths. In a magnet one shift for all transitions is crude, and those within an ion's own shell, which colour many such crystals, are missing. Its magnetic order, with its orbitals, has less symmetry than the given structure, and so adds to any difference between polarisations. Domains, or warmth, would average that part out. With Pu, spin–orbit coupling could lower the edge by anything from almost nothing to about 1.2 eV, and no value from this spectrum is corrected for that. If p, d or f levels of Pu and Te form a band edge, spin–orbit coupling mixes them, which can brighten a weak or forbidden transition, though not one that parity forbids, and can shrink the spread between polarisations. r²SCAN+rVV10 misplaces the f levels of Ce and Pu, so the transitions from or to them are unreliable.", "A weaker band lies below the main absorption, and the onset at 1 per μm may be either's.", "The remaining notes are on the crystal's structure and ground state.", "The ground state's moments on plutonium are the spins alone, without the orbital moments that spin–orbit coupling brings. The real moments on plutonium, and their order, may be quite different, or they may vanish."]}, "run_times": {"this_property": ["HSE06 single point with band energies, with its SCF unconverged, 2 runs (24 atoms, 6 k-points, bands at 6 k-points, spin-polarised): 2.1 to 7.2 min each on 32 vCPUs (Intel Xeon).", "PBEsol+U single point, 2 runs (24 atoms, 4 k-points, spin-polarised): 88 s to 13 min each on 4 vCPUs (Intel Xeon).", "PBEsol+U search for the lowest filling of the orbitals (24 atoms, 4 k-points, spin-polarised, light settings): 2.2 min on 16 vCPUs (AMD EPYC).", "HSE06 single point with band energies (24 atoms, 6 k-points, bands at 6 k-points, spin-polarised): 88 min on 32 vCPUs (Intel Xeon).", "r²SCAN+rVV10 single point with independent-particle optics, with its SCF unconverged, 4 runs (24 atoms, 48 k-points, spin-polarised): from 9.9 min (1 k-point for the optics, 105 empty bands) to 21 min (228 empty bands) on 16 vCPUs (AMD EPYC), summing to 62 min.", "r²SCAN+rVV10 single point with independent-particle optics, 2 runs (24 atoms, 48 k-points, spin-polarised): 31 min (1 k-point for the optics, 105 empty bands) and 1.9 h (228 empty bands, k·p interpolation between the k-points) on 32 vCPUs (AMD EPYC).", "Together these used 147 vCPU-hours."]}}